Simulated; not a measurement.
{"formula": "AgTeSe", "space_group": "R3m", "property": "optical response and colour of a metal", "method": {"name": "r²SCAN+rVV10", "program": "dft", "known_error": "In our tests on 21 metals, its reflectance near 633 nm missed the measured one by 4 percentage points in the median, but by 19 to 28 in copper, TiN and AuAl₂, and in an earlier test by 38 in VN."}, "notes": ["The spectrum is that of independent particles, without local fields or spin–orbit coupling. The free electrons' damping isn't calculated, but taken as 0.1 eV. The transitions between bands are smeared by 0.1 eV, and their lifetimes, which would smooth peaks and dips, are left out.", "r²SCAN+rVV10 puts the filled d bands of Ag too high, so any transitions from them begin too low, in a true metal by some tenths of an eV.", "The lowest plasmon is taken as the first energy at which ε₁ rises through zero with an ε₂ under 2, or under 5 if that zero is sharp. The strongest peak of energy loss can lie far higher. Over 8 eV ε₁ often grazes zero, so the plasmon can be many eV wide, and another zero could have counted. Its energy hasn't been tested against measurement."], "structure": {"cell": {"a": 4.213, "c": 15.979}, "sites": [["Ag", "3a", 0, 0, 0], ["Te", "3a", 0, 0, 0.4301], ["Se", "3a", 0, 0, 0.5871]], "relaxed_in": "r²SCAN+rVV10", "starting_structure": "a calculated one from the Alexandria database"}, "values": {"unscreened_plasma_energy_of_free_electrons_eV": 4.57, "polarisation_of_plasmon_and_onset": "none, as they are those of the mean ε", "lowest_plasmon_eV": 15.08, "interband_onset_eV": null, "reflectance_percent": {"450 nm": 26, "550 nm": 30, "633 nm": 39, "650 nm": 41}, "permittivity_at_633_nm": {"ε1": 1.7, "ε2": 7.4}, "interband_ε2": {"0.5 eV": 12, "0.75 eV": 9.4, "1 eV": 6.5, "1.25 eV": 7.2, "1.5 eV": 7.7, "2 eV": 7.2, "3 eV": 7.9, "5 eV": 4.8}, "colour_CIELAB": {"L*": 63, "a*": 6, "b*": 8, "C*": 10}, "sunlight_absorbed_by_an_opaque_piece_percent": 51, "daylight_through_a_10_nm_film_percent": 60, "width_of_hyperbolic_range_eV": 0.0, "absorption_of_a_small_sphere_in_water_um2_per_um3": {"400 to 700 nm": 24, "700 to 1350 nm": 17}, "mean_interband_ε2_from_800_to_2500_nm": 8.2}, "ground_state": {"method": "r²SCAN+rVV10", "program": "dft", "energy_above_hull_meV_per_atom": 47, "magnetic_order": "none"}, "notes_on_the_results": {"notes": ["A reflectance is a flat surface's at normal incidence, and the colour is that of its mirror reflection in daylight. They and ε are means over polarisations. The film is free-standing, and the sunlight is AM1.5G. The sphere is far smaller than the wavelength, and a value for a range is a mean over photon energy.", "The crystal is so anisotropic that the film is calculated from the whole tensor of ε, and not from its mean. The film's value is the daylight that passes through flat grains which are much wider than the wavelength, averaged over all their orientations, for unpolarised light that falls face on. A single crystal 10 nm thick would pass 50 to 73%, depending on its orientation. A film whose grains are far smaller than its thickness would pass 56%, by Bruggeman's effective medium. We haven't tested either model of the grains against a measured film, and grains of a size between them can give a value outside both.", "The free electrons' plasma energy is 4.57 eV (4.5 across c and 4.6 along c). The mean ε₁ first rises through zero at 1.62 eV, but with an ε₂ of 8.0 that is too damped to count as a plasmon. The lowest zero that is sharp, or has little loss, is the plasmon at 15.08 eV.", "Up to 8 eV, the mean ε₂ of the transitions between bands has local peaks of 8.7 at 2.8 eV, 6.0 at 4.4 eV and 7.2 at 5.6 eV. It is already over 1 at 0.3 eV, the lowest energy that is looked at, so no onset is given. A clear window, in which it stays under 1 just above the plasmon, is looked for only where the plasmon lies under 5 eV.", "At 633 nm, by axis, ε is −1.3 + 3.4i across c and 7.6 + 16i along c. Depending on the polarisation, it reflects 36% across c and 44% along c, a contrast of 8 points.", "Between 0.5 and 5 eV, a small sphere of it in water absorbs with its most prominent peak at 1.81 eV, where its cross-section for each volume is 34 μm² per μm³ and ε is −2.3 + 3.7i for the polarisation that absorbs most. The sphere's plasmon needs ε₁ near −3.5 and a small ε₂.", "From 2.95 eV to 6.86 eV, ε₁ is negative for one polarisation and positive for another, and that is the widest of several such stretches. But to count as hyperbolic it has to be larger in size than ε₂ in both, and no such range is 0.05 eV wide. Within that stretch it comes nearest at 5.24 eV, where ε is 7.4 + 6.4i across c and −3.8 + 6.1i along c."]}, "run_times": {"this_property": ["r²SCAN+rVV10 single point with independent-particle optics (3 atoms, 700 k-points, 175-point k-mesh for the optics, 50 bands, k·p interpolation between the k-points): 25 s on 4 vCPUs (AMD EPYC)."]}}